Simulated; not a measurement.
{"formula": "LaGeS3", "space_group": "P2_1/c", "property": "surface energy and band edges", "of": {"face": "(0 0 1)", "termination": "S, with GeS at 0.15 Å beneath it as cut"}, "method": {"name": "r²SCAN on a slab, with HSE06 for the band edges that are marked so", "program": "dft", "known_error": "In our tests on ten faces, ionisation energies were on average 0.4 eV off in HSE06 and 0.8 in r²SCAN, and up to 1.1 and 1.7 too low (MgO), and seven faces' affinities 0.3 and 0.4 eV off on average, and up to 0.9 and 1.2; the surface energy is untested."}, "notes": ["The band edges given are the crystal's own.", "Broken Ge–S and Ge–Ge bonds may be left dangling, and a face that rebonds can have a far lower energy and other band edges.", "The surface stress is rough: in our test on one face of a metal, it went from 0.8 to 1.9 N/m with the mesh and the thickness.", "The cut breaks 7.7 La–S (3.18 to 3.21 Å), 3.8 Ge–S (2.21 Å) and 1.9 Ge–Ge (2.36 Å) bonds per nm², for the two new faces together.", "The slab is bare and stoichiometric. A learned potential (PET-OMat) chose its cut and starting positions, from which r²SCAN relaxed it, with its middle held. A reconstruction may have been missed.", "The remaining notes are on the crystal's structure and ground state.", "The gap in r²SCAN is typically 20 to 30% too narrow, by our tests."], "caution": "Some of these results are doubtful; see the notes after them.", "values": {"surface_energy_J_per_m2": 0.51, "ionisation_energy_eV": 6.08, "electron_affinity_eV": 3.77, "ionisation_energy_hse06_eV": 6.36, "electron_affinity_hse06_eV": 3.46, "work_function_eV": 5.32, "gap_at_face_eV": 0.0, "tensile_surface_stress_averaged_over_directions_N_per_m": 0.8, "outer_atoms_move_out_from_slab_middle_A": {"S": -0.07}}, "structure": {"cell": {"a": 6.782, "b": 7.669, "c": 11.247, "beta": 124.44}, "sites": [["La", "4e", 0.2139, 0.1254, 0.2528], ["Ge", "4e", 0.1502, 0.604, 0.0711], ["S", "4e", 0.0697, 0.1801, 0.9298], ["S", "4e", 0.2921, 0.6878, 0.9452], ["S", "4e", 0.4193, 0.0198, 0.777]], "relaxed_in": "r²SCAN", "starting_structure": "a calculated one from the Alexandria database", "slab": {"atoms": 60, "thickness_A": 27.8, "surface_cell": {"a": 6.78, "b": 7.67, "gamma": 90.0}}}, "ground_state": {"method": "r²SCAN", "program": "dft", "energy_above_hull_meV_per_atom": 21, "magnetic_order": "none"}, "notes_on_the_results": {"notes": ["Relaxing forms new Ge–S bonds of 2.25 Å in place of severed ones.", "The face has states of its own at the Fermi level. Moments or a larger reconstruction could open a gap and lower the energy.", "HSE06 was run on a mesh that is coarse for a slab with no gap, so its band edges are less sure."]}, "run_times": {"this_property": ["The learned potential PET-OMat, first guess at the structure, which DFT may not use (20 atoms): 13 s on 4 vCPUs (AMD EPYC).", "The learned potential PET-OMat, screening and relaxations of candidate slabs, 3 runs (at most 128 atoms): from 72 s (1 face) to 6.5 min (15 faces) on 16 vCPUs, summing to 9.5 min.", "r²SCAN relaxation in a fixed cell, 7 runs (cell with vacuum): from 17 s (40 atoms, 6 k-points, 6 steps) to 1.7 min (60 atoms, 30 k-points, 5 steps) on 16 vCPUs, summing to 4.5 min.", "r²SCAN single point, 8 runs: from 22 s (40 atoms, 9 k-points, cell with vacuum) to 3.1 min (60 atoms, 64 k-points, cell with vacuum) on 16 vCPUs, summing to 6.5 min.", "r²SCAN single point, 4 runs: from 28 s (20 atoms, 30 k-points) to 60 s (40 atoms, 4 k-points, cell with vacuum) on 4 vCPUs (Intel Xeon), summing to 3.0 min.", "r²SCAN single point with band energies, 2 runs (60 atoms, cell with vacuum): 34 s (6 k-points, bands at 14 k-points) and 2.0 min (9 k-points, bands at 17 k-points) on 16 vCPUs.", "r²SCAN single point with band energies, 2 runs (20 atoms, bands at 1 k-point): 25 s (18 k-points) and 31 s (24 k-points) on 4 vCPUs (Intel Xeon).", "HSE06 single point with band energies (20 atoms, 24 k-points, bands at 1 k-point): 19 s on 32 vCPUs (Intel Xeon).", "HSE06 single point, 3 runs (40 atoms, cell with vacuum): from 30 s to 1.8 min (both of those: 4 k-points) on 16 vCPUs, summing to 3.4 min.", "Together these used 7.5 vCPU-hours.", "These runs were for 3 cuts of its faces together."]}}